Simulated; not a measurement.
{"material": "Zn₀.₃₇₅Mg₀.₆₂₅S₀.₄₃₇₅Te₀.₅₆₂₅/InAs on InAs(110)", "family": "junctions between semiconductors of different families", "design": {"substrate": "InAs", "face": "110", "first": "Zn0.375Mg0.625S0.4375Te0.5625", "second": "InAs"}, "junction": "Zn₀.₃₇₅Mg₀.₆₂₅S₀.₄₃₇₅Te₀.₅₆₂₅/InAs on InAs(110)", "substrate": "InAs", "face": "110", "method": "VASP. Each layer is strained to the substrate's lattice and relaxed in r²SCAN+rVV10. Its band edges are HSE06's, plus the shift that spin–orbit coupling gives the valence edge in r²SCAN. A superlattice of the two, relaxed in r²SCAN, lines them up. An alloy's conduction edge is the centre of its lowest unfolded valley. Its valence edge comes from the centre of its cell's three top levels, split again by the standard three-band formula, with its parents' calculated splitting under this strain and the cell's own strength of spin–orbit coupling.", "check_against_measurements": {"summary": "Against 14 measured junctions between families, the barrier for holes missed by 0.38 eV on average and by up to 0.75. Ten have germanium or its tin alloy as one side, six of them from one laboratory, and all ten steps came out too large in size. Only two join a III–V to a II–VI, and both came out about 0.2 eV too small. The other two, with silicon and copper chloride, came out 0.6 eV too small, and silicon-rich layers were left out of these rules after that was seen. Ten were measured on (001), where the offset depends on the interface's make-up, and all were calculated on (110). Barriers for electrons missed by 0.34 on average, their changes were no better than predicting none, and the gaps weren't scored.", "properties": {"barrier for holes": {"bar": "missed, with values 0.38 eV off on average against a bar of 0.34, though its error in a change is 0.17 where predicting no change has 0.49", "least_change_taken_as_resolved": "0.65 eV"}}, "failed": {"barrier for electrons": "an error in a change of 0.34 eV, against a bar of 0.17 and 0.33 for predicting no change"}}, "limits": "The atoms are at rest and the interfaces abrupt. Each layer is taken as coherent and uniform, whether or not it could be grown so. This method's gaps are mostly too small, by up to about 0.3 eV in cubic III–V compounds, 0.5 in cubic II–VI ones and 0.9 in ZnO, so it can close a narrow gap that is really open. Real interfaces between families mix and dope each other, which is left out. Against the centre of the top levels in cells of 256 atoms, in r²SCAN without spin–orbit coupling, an alloy's valence edge was mostly within 0.04 eV, but up to 0.12 too low in alloys of very unlike anions, whose highest, partly localised level lay up to 0.18 above it. The small cell also mixes the valleys, so the conduction edge can lie 0.3 eV above the cell's lowest level, and is then uncertain by about 0.1.", "definition": "A barrier is the step in energy that a carrier meets in passing from the first layer into the second, as the mean of the superlattice's two interfaces. For electrons it is the second layer's conduction edge less the first's, and for holes the first layer's valence edge less the second's.", "barriers_eV": {"HSE06": {"electrons": -1.226, "holes": -0.657}, "HSE06 with spin–orbit coupling": {"electrons": -1.226, "holes": -0.645}}, "alignment_as_calculated": "of type I, with both carriers in the second layer, though its smaller barrier is near enough to zero for the method's error to change the type", "first_layer": {"material": "Zn0.375Mg0.625S0.4375Te0.5625", "cell": "one special quasirandom structure of 32 atoms", "unstrained_a_by_Vegards_law_A": 5.977, "mean_strain_in_plane_percent": 1.82, "strain_along_growth_axis_percent": -1.46, "mean_tensile_stress_in_plane_GPa": 1.9, "mean_bond_lengths_A": {"Mg–S": 2.504, "Mg–Te": 2.771, "Zn–S": 2.405, "Zn–Te": 2.672}, "band_gap_eV": {"HSE06": 2.29, "HSE06 with spin–orbit coupling": 2.171}, "HSE06_valleys_above_conduction_edge_eV": {"Γ": [0.0], "X": [0.87, 0.87, 0.77], "Δ": [1.03, 1.02, 0.91], "L": [1.14, 1.15, 1.33, 1.32]}, "splitting_of_top_two_valence_bands_from_its_parents_under_this_strain_eV": 0.131, "small_cells_own_highest_level_above_the_valence_edge_eV": 0.11, "structure_before_relaxing": {"cell_A": [[8.607, 0.0, 0.0], [0.0, 12.172, 0.0], [0.0, 0.0, 8.362]], "symbols": ["Zn", "Te", "Mg", "S", "Mg", "Te", "Zn", "Te", "Zn", "Te", "Mg", "S", "Zn", "S", "Mg", "S", "Mg", "Te", "Mg", "Te", "Mg", "S", "Zn", "Te", "Zn", "S", "Mg", "Te", "Mg", "S", "Mg", "Te"], "positions_A": [[0.0, 0.0, 1.045], [0.0, 1.522, 3.136], [2.152, 3.043, 3.136], [2.152, 4.564, 1.045], [0.0, 0.0, 5.226], [0.0, 1.522, 7.316], [2.152, 3.043, 7.316], [2.152, 4.564, 5.226], [0.0, 6.086, 1.045], [0.0, 7.608, 3.136], [2.152, 9.129, 3.136], [2.152, 10.65, 1.045], [0.0, 6.086, 5.226], [0.0, 7.608, 7.316], [2.152, 9.129, 7.316], [2.152, 10.65, 5.226], [4.303, 0.0, 1.045], [4.303, 1.522, 3.136], [6.455, 3.043, 3.136], [6.455, 4.564, 1.045], [4.303, 0.0, 5.226], [4.303, 1.522, 7.316], [6.455, 3.043, 7.316], [6.455, 4.564, 5.226], [4.303, 6.086, 1.045], [4.303, 7.608, 3.136], [6.455, 9.129, 3.136], [6.455, 10.65, 1.045], [4.303, 6.086, 5.226], [4.303, 7.608, 7.316], [6.455, 9.129, 7.316], [6.455, 10.65, 5.226]]}, "structure_after_relaxing": {"cell_A": [[8.607, 0.0, 0.0], [0.0, 12.172, 0.0], [0.0, 0.0, 8.33]], "symbols": ["Zn", "Te", "Mg", "S", "Mg", "Te", "Zn", "Te", "Zn", "Te", "Mg", "S", "Zn", "S", "Mg", "S", "Mg", "Te", "Mg", "Te", "Mg", "S", "Zn", "Te", "Zn", "S", "Mg", "Te", "Mg", "S", "Mg", "Te"], "positions_A": [[0.183, -0.159, 1.005], [0.11, 1.411, 3.099], [2.125, 3.3, 2.891], [2.207, 4.74, 0.892], [0.221, -0.275, 5.286], [0.064, 1.6, 7.362], [2.31, 3.113, 7.431], [2.151, 4.648, 5.302], [0.192, 6.058, 0.854], [0.087, 7.529, 3.098], [2.296, 9.279, 3.071], [2.146, 10.638, 0.958], [0.037, 6.17, 5.41], [0.096, 7.547, 7.334], [2.129, 9.053, 7.342], [2.252, 10.507, 5.289], [4.132, 0.001, 0.821], [4.21, 1.51, 3.122], [6.487, 3.02, 3.121], [6.409, 4.748, 0.968], [4.129, -0.001, 5.437], [4.236, 1.665, 7.317], [6.28, 2.98, 7.329], [6.45, 4.698, 5.309], [4.117, 6.215, 0.987], [4.158, 7.6, 2.988], [6.254, 8.885, 3.048], [6.494, 10.656, 0.971], [4.245, 6.422, 5.207], [4.204, 7.633, 7.397], [6.478, 8.704, 7.361], [6.393, 10.51, 5.268]]}}, "second_layer": {"material": "InAs", "cell": "four atoms", "unstrained_a_by_Vegards_law_A": 6.086, "mean_strain_in_plane_percent": 0.0, "strain_along_growth_axis_percent": -0.0, "mean_tensile_stress_in_plane_GPa": -0.0, "mean_bond_lengths_A": {"In–As": 2.635}, "band_gap_eV": {"HSE06": 0.407, "HSE06 with spin–orbit coupling": 0.3}, "HSE06_valleys_above_conduction_edge_eV": {"Γ": [-0.0], "L": [1.19, 1.19, 1.19, 1.19], "X": [1.74, 1.74, 1.74], "Δ": [1.8, 1.8, 1.8]}, "r2SCAN_splitting_of_top_two_valence_bands_eV": 0.0, "structure_before_relaxing": {"cell_A": [[4.303, 0.0, 0.0], [0.0, 6.086, 0.0], [0.0, 0.0, 4.303]], "symbols": ["In", "As", "In", "As"], "positions_A": [[0.0, 0.0, 1.076], [0.0, 1.522, 3.228], [2.152, 3.043, 3.228], [2.152, 4.564, 1.076]]}, "structure_after_relaxing": {"cell_A": [[4.303, 0.0, 0.0], [0.0, 6.086, 0.0], [0.0, 0.0, 4.303]], "symbols": ["In", "As", "In", "As"], "positions_A": [[0.0, 0.0, 1.076], [0.0, 1.522, 3.228], [2.152, 3.043, 3.228], [2.152, 4.564, 1.076]]}}, "superlattice_before_relaxing": {"cell_A": [[8.607, 0.0, 0.0], [0.0, 12.172, 0.0], [0.0, 0.0, 33.873]], "symbols": ["Zn", "Te", "Mg", "S", "Mg", "Te", "Zn", "Te", "Zn", "Te", "Mg", "S", "Zn", "S", "Mg", "S", "Mg", "Te", "Mg", "Te", "Mg", "S", "Zn", "Te", "Zn", "S", "Mg", "Te", "Mg", "S", "Mg", "Te", "Zn", "Te", "Mg", "S", "Mg", "Te", "Zn", "Te", "Zn", "Te", "Mg", "S", "Zn", "S", "Mg", "S", "Mg", "Te", "Mg", "Te", "Mg", "S", "Zn", "Te", "Zn", "S", "Mg", "Te", "Mg", "S", "Mg", "Te", "In", "As", "In", "As", "In", "As", "In", "As", "In", "As", "In", "As", "In", "As", "In", "As", "In", "As", "In", "As", "In", "As", "In", "As", "In", "As", "In", "As", "In", "As", "In", "As", "In", "As", "In", "As", "In", "As", "In", "As", "In", "As", "In", "As", "In", "As", "In", "As", "In", "As", "In", "As", "In", "As", "In", "As", "In", "As", "In", "As", "In", "As", "In", "As"], "positions_A": [[0.183, 12.013, 1.005], [0.11, 1.411, 3.099], [2.125, 3.3, 2.891], [2.207, 4.74, 0.892], [0.221, 11.897, 5.286], [0.064, 1.6, 7.362], [2.31, 3.113, 7.431], [2.151, 4.648, 5.302], [0.192, 6.058, 0.854], [0.087, 7.529, 3.098], [2.296, 9.279, 3.071], [2.146, 10.638, 0.958], [0.037, 6.17, 5.41], [0.096, 7.547, 7.334], [2.129, 9.053, 7.342], [2.252, 10.507, 5.289], [4.132, 0.001, 0.821], [4.21, 1.51, 3.122], [6.487, 3.02, 3.121], [6.409, 4.748, 0.968], [4.129, 12.171, 5.437], [4.236, 1.665, 7.317], [6.28, 2.98, 7.329], [6.45, 4.698, 5.309], [4.117, 6.215, 0.987], [4.158, 7.6, 2.988], [6.254, 8.885, 3.048], [6.494, 10.656, 0.971], [4.245, 6.422, 5.207], [4.204, 7.633, 7.397], [6.478, 8.704, 7.361], [6.393, 10.51, 5.268], [0.183, 12.013, 9.334], [0.11, 1.411, 11.429], [2.125, 3.3, 11.221], [2.207, 4.74, 9.222], [0.221, 11.897, 13.616], [0.064, 1.6, 15.692], [2.31, 3.113, 15.761], [2.151, 4.648, 13.632], [0.192, 6.058, 9.183], [0.087, 7.529, 11.427], [2.296, 9.279, 11.401], [2.146, 10.638, 9.288], [0.037, 6.17, 13.74], [0.096, 7.547, 15.664], [2.129, 9.053, 15.671], [2.252, 10.507, 13.619], [4.132, 0.001, 9.151], [4.21, 1.51, 11.451], [6.487, 3.02, 11.45], [6.409, 4.748, 9.298], [4.129, 12.171, 13.767], [4.236, 1.665, 15.647], [6.28, 2.98, 15.658], [6.45, 4.698, 13.639], [4.117, 6.215, 9.317], [4.158, 7.6, 11.318], [6.254, 8.885, 11.378], [6.494, 10.656, 9.301], [4.245, 6.422, 13.537], [4.204, 7.633, 15.727], [6.478, 8.704, 15.691], [6.393, 10.51, 13.597], [8.607, 0.0, 17.735], [8.607, 1.522, 19.887], [2.152, 3.043, 19.887], [2.152, 4.564, 17.735], [8.607, 0.0, 22.039], [8.607, 1.522, 24.19], [2.152, 3.043, 24.19], [2.152, 4.564, 22.039], [8.607, 0.0, 26.342], [8.607, 1.522, 28.494], [2.152, 3.043, 28.494], [2.152, 4.564, 26.342], [8.607, 0.0, 30.646], [8.607, 1.522, 32.797], [2.152, 3.043, 32.797], [2.152, 4.564, 30.646], [8.607, 6.086, 17.735], [8.607, 7.608, 19.887], [2.152, 9.129, 19.887], [2.152, 10.65, 17.735], [8.607, 6.086, 22.039], [8.607, 7.608, 24.19], [2.152, 9.129, 24.19], [2.152, 10.65, 22.039], [8.607, 6.086, 26.342], [8.607, 7.608, 28.494], [2.152, 9.129, 28.494], [2.152, 10.65, 26.342], [8.607, 6.086, 30.646], [8.607, 7.608, 32.797], [2.152, 9.129, 32.797], [2.152, 10.65, 30.646], [4.303, 0.0, 17.735], [4.303, 1.522, 19.887], [6.455, 3.043, 19.887], [6.455, 4.564, 17.735], [4.303, 0.0, 22.039], [4.303, 1.522, 24.19], [6.455, 3.043, 24.19], [6.455, 4.564, 22.039], [4.303, 0.0, 26.342], [4.303, 1.522, 28.494], [6.455, 3.043, 28.494], [6.455, 4.564, 26.342], [4.303, 0.0, 30.646], [4.303, 1.522, 32.797], [6.455, 3.043, 32.797], [6.455, 4.564, 30.646], [4.303, 6.086, 17.735], [4.303, 7.608, 19.887], [6.455, 9.129, 19.887], [6.455, 10.65, 17.735], [4.303, 6.086, 22.039], [4.303, 7.608, 24.19], [6.455, 9.129, 24.19], [6.455, 10.65, 22.039], [4.303, 6.086, 26.342], [4.303, 7.608, 28.494], [6.455, 9.129, 28.494], [6.455, 10.65, 26.342], [4.303, 6.086, 30.646], [4.303, 7.608, 32.797], [6.455, 9.129, 32.797], [6.455, 10.65, 30.646]]}, "superlattice_after_relaxing": {"cell_A": [[8.607, 0.0, 0.0], [0.0, 12.172, 0.0], [0.0, 0.0, 33.873]], "symbols": ["Zn", "Te", "Mg", "S", "Mg", "Te", "Zn", "Te", "Zn", "Te", "Mg", "S", "Zn", "S", "Mg", "S", "Mg", "Te", "Mg", "Te", "Mg", "S", "Zn", "Te", "Zn", "S", "Mg", "Te", "Mg", "S", "Mg", "Te", "Zn", "Te", "Mg", "S", "Mg", "Te", "Zn", "Te", "Zn", "Te", "Mg", "S", "Zn", "S", "Mg", "S", "Mg", "Te", "Mg", "Te", "Mg", "S", "Zn", "Te", "Zn", "S", "Mg", "Te", "Mg", "S", "Mg", "Te", "In", "As", "In", "As", "In", "As", "In", "As", "In", "As", "In", "As", "In", "As", "In", "As", "In", "As", "In", "As", "In", "As", "In", "As", "In", "As", "In", "As", "In", "As", "In", "As", "In", "As", "In", "As", "In", "As", "In", "As", "In", "As", "In", "As", "In", "As", "In", "As", "In", "As", "In", "As", "In", "As", "In", "As", "In", "As", "In", "As", "In", "As", "In", "As"], "positions_A": [[0.201, 12.104, 0.875], [0.123, 1.408, 3.046], [2.145, 3.283, 2.904], [2.18, 4.755, 0.936], [0.189, 11.905, 5.252], [0.066, 1.571, 7.35], [2.309, 3.096, 7.443], [2.154, 4.63, 5.314], [0.192, 6.113, 0.943], [0.088, 7.539, 3.189], [2.296, 9.255, 3.139], [2.097, 10.624, 1.028], [0.036, 6.151, 5.463], [0.098, 7.544, 7.37], [2.142, 9.047, 7.342], [2.227, 10.519, 5.314], [4.09, -0.086, 0.927], [4.219, 1.492, 3.18], [6.499, 2.994, 3.13], [6.437, 4.774, 1.027], [4.104, 12.162, 5.49], [4.228, 1.633, 7.374], [6.28, 2.939, 7.356], [6.456, 4.66, 5.331], [4.115, 6.229, 1.052], [4.171, 7.6, 3.063], [6.269, 8.871, 3.04], [6.519, 10.705, 0.996], [4.258, 6.388, 5.25], [4.215, 7.621, 7.408], [6.477, 8.704, 7.368], [6.373, 10.509, 5.262], [0.19, 11.985, 9.321], [0.129, 1.398, 11.412], [2.148, 3.285, 11.228], [2.214, 4.721, 9.233], [0.194, 11.863, 13.582], [-0.001, 1.59, 15.618], [2.317, 2.985, 15.756], [2.162, 4.609, 13.649], [0.196, 6.045, 9.213], [0.096, 7.507, 11.451], [2.313, 9.245, 11.383], [2.155, 10.612, 9.291], [0.028, 6.119, 13.745], [0.03, 7.572, 15.627], [2.149, 8.983, 15.557], [2.232, 10.482, 13.557], [4.127, -0.019, 9.221], [4.221, 1.491, 11.513], [6.502, 2.995, 11.483], [6.422, 4.711, 9.32], [4.103, 12.121, 13.815], [4.275, 1.571, 15.707], [6.25, 2.987, 15.745], [6.445, 4.655, 13.679], [4.137, 6.183, 9.315], [4.182, 7.58, 11.306], [6.273, 8.874, 11.392], [6.493, 10.639, 9.314], [4.27, 6.372, 13.493], [4.268, 7.623, 15.641], [6.459, 8.828, 15.771], [6.376, 10.512, 13.607], [8.601, -0.107, 17.88], [8.599, 1.556, 19.911], [2.148, 3.08, 19.864], [2.174, 4.505, 17.649], [8.607, 0.031, 22.054], [8.609, 1.553, 24.201], [2.15, 3.079, 24.178], [2.145, 4.593, 22.022], [8.61, 0.024, 26.346], [8.597, 1.553, 28.493], [2.154, 3.058, 28.476], [2.153, 4.597, 26.335], [8.613, 0.068, 30.67], [8.669, 1.502, 32.88], [2.163, 3.098, 32.724], [2.147, 4.62, 30.604], [8.613, 5.989, 17.706], [8.6, 7.622, 19.798], [2.152, 9.168, 19.807], [2.157, 10.606, 17.604], [8.608, 6.128, 21.983], [8.61, 7.633, 24.155], [2.151, 9.161, 24.167], [2.144, 10.662, 21.997], [8.61, 6.123, 26.321], [8.6, 7.649, 28.479], [2.158, 9.155, 28.5], [2.155, 10.671, 26.336], [8.612, 6.14, 30.644], [8.648, 7.561, 32.857], [2.137, 9.129, 32.737], [2.155, 10.71, 30.643], [4.298, -0.044, 17.791], [4.304, 1.559, 19.868], [6.451, 3.099, 19.859], [6.419, 4.516, 17.638], [4.298, 0.016, 22.011], [4.299, 1.55, 24.159], [6.454, 3.073, 24.171], [6.456, 4.6, 22.022], [4.301, 0.03, 26.313], [4.314, 1.55, 28.465], [6.454, 3.094, 28.47], [6.454, 4.605, 26.317], [4.304, 0.073, 30.649], [4.269, 1.545, 32.826], [6.468, 2.961, 32.71], [6.466, 4.594, 30.638], [4.285, 6.051, 17.75], [4.301, 7.635, 19.855], [6.447, 9.179, 19.868], [6.44, 10.597, 17.675], [4.297, 6.114, 22.016], [4.298, 7.631, 24.179], [6.453, 9.146, 24.177], [6.457, 10.671, 22.036], [4.301, 6.126, 26.35], [4.315, 7.633, 28.524], [6.452, 9.183, 28.471], [6.453, 10.683, 26.314], [4.304, 6.124, 30.704], [4.257, 7.592, 32.904], [6.462, 9.002, 32.649], [6.457, 10.692, 30.627]]}, "run_times": ["r²SCAN+rVV10 relaxation of a strained layer in VASP, 2 runs (4 to 32 atoms): 54 to 4,624 s each on 16 vCPUs (AMD EPYC).", "r²SCAN and HSE06 levels of a strained layer in VASP, 2 runs (4 to 32 atoms): 94 to 1,369 s each on 16 vCPUs (AMD EPYC).", "r²SCAN levels of a strained layer, without and with spin–orbit coupling, in VASP, 2 runs (4 to 32 atoms): 46 to 886 s each on 16 vCPUs (AMD EPYC).", "r²SCAN relaxation of the superlattice in VASP (128 atoms): 3,718 s on 60 vCPUs (AMD EPYC)."]}